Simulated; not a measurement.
{"formula": "Fe15Ge", "space_group": "Cmmm", "property": "surface energy and work function", "of": {"face": "(1 1 1)", "terminations": ["Fe7Ge, with 8 Fe at 2.03 Å beneath it as cut", "8 Fe, with Fe7Ge at 2.03 Å beneath it as cut"]}, "method": {"name": "r²SCAN on a slab", "program": "dft", "known_error": "In our r²SCAN tests on four faces of Fe and Ni, work functions were 0.25 to 1.0 eV too low, and Fe's mean surface energy matched measurement; other magnets' are untested."}, "notes": ["The slab was started in the crystal's magnetic order, and no other was tried at the face.", "The surface stress is rough: in our test on one face of a metal, it went from 0.8 to 1.9 N/m with the mesh and the thickness.", "The moments are sizes, for each element's outermost atoms, however deep those lie. Each is within a sphere whose radius is about 0.4 of its atom's shortest bond, so a change in that bond at the face changes the value by that alone.", "The cut breaks 58.1 Fe–Fe (2.45 to 2.88 Å) and 8.6 Fe–Ge (2.49 to 2.88 Å) bonds per nm², for the two new faces together.", "The slab's two sides differ, so its energy and stress are their means, and any pair of numbers is in the order of the terminations.", "The slab is bare and stoichiometric. A learned potential (PET-OMat) chose its cut and starting positions, from which r²SCAN relaxed it, with its middle held. A reconstruction may have been missed, and no other thickness was tried.", "The remaining notes are on the crystal's structure and ground state.", "r²SCAN can give a metal moments that are too large, or that the real one lacks, and can choose the wrong order."], "structure": {"cell": {"a": 5.768, "b": 8.107, "c": 8.082}, "sites": [["Fe", "2a", 0, 0, 0], ["Fe", "2b", 0.5, 0, 0], ["Fe", "2c", 0.5, 0, 0.5], ["Fe", "4e", 0.25, 0.25, 0], ["Fe", "4f", 0.25, 0.25, 0.5], ["Fe", "8n", 0, 0.2485, 0.2506], ["Fe", "8o", 0.2551, 0, 0.2469], ["Ge", "2d", 0, 0, 0.5]], "relaxed_in": "r²SCAN", "starting_structure": "a guess, made by putting other elements into another crystal's structure, and relaxing or resizing it with learned potentials", "slab": {"atoms": 48, "thickness_A": 12.2, "surface_cell": {"a": 4.97, "b": 9.49, "gamma": 80.1}}}, "values": {"mean_surface_energy_J_per_m2": 2.4, "work_function_eV": [4.72, 4.84], "mean_tensile_surface_stress_averaged_over_directions_N_per_m": 1.8, "outer_atoms_move_out_from_slab_middle_A": [{"Fe": -0.04, "Ge": 0.21}, {"Fe": {"least": -0.05, "greatest": 0.05}}], "moment_within_spheres_of_topmost_atoms_μB": [{"Fe": 2.91}, {"Fe": 2.94}], "their_moment_within_spheres_in_the_crystal_μB": [{"Fe": 2.73}, {"Fe": 2.75}]}, "ground_state": {"method": "r²SCAN", "program": "dft", "energy_above_hull_meV_per_atom": 0, "magnetic_order": "ferromagnetic"}, "run_times": {"this_property": ["The learned potential PET-OMat, first guess at the structure, which DFT may not use (16 atoms): 9 s on 4 vCPUs (AMD EPYC).", "The learned potential PET-OMat, screening and relaxations of candidate slabs, 3 runs (at most 96 atoms): from 49 s (1 face) to 1.9 min (12 faces) on 16 vCPUs (AMD EPYC), summing to 3.6 min.", "r²SCAN relaxation in a fixed cell, 3 runs (spin-polarised, cell with vacuum): from 2.8 min (32 atoms, 64 k-points, 5 steps) to 7.8 min (48 atoms, 40 k-points, 5 steps) on 16 vCPUs, summing to 14 min.", "r²SCAN single point, 6 runs (spin-polarised): from 37 s (16 atoms, 1,089 k-points) to 5.6 min (48 atoms, 77 k-points, cell with vacuum) on 16 vCPUs, summing to 16 min.", "Together these used 8.8 vCPU-hours.", "These runs were for 3 cuts of its faces together."]}}